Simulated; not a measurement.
{"film": "amorphous In–Ga–Zn oxide (In:Ga:Zn = 2:1:2)", "defect": "one N in place of an O", "series": "N atoms in place of O in amorphous In–Ga–Zn oxide (In:Ga:Zn = 2:1:2), from site to site", "method": "Plane-wave PAW DFT in our DFT code, at the one k-point (¼, ¼, ¼) and at the film's own fixed lattice. r²SCAN found the structures, with the middle of a smooth cutoff at 330 eV in the searches and then at 540 eV. HSE06, DD-PBE0 and HISS are single points at those structures, at 510 eV. DD-PBE0 has 1/ε∞ = 0.265 of exact exchange, by the film's calculated ε∞, and HISS is a double range-separated hybrid. An even number of electrons was relaxed without spin, and then tested for a lower magnetic state in r²SCAN, but not in the hybrids. \"HSE06, relaxed\" is no single point, but has each structure converged again in HSE06. At each charge DFT relaxed starting structures about the site. Where a first round of those gave a form of the wanted sort, with an even number of electrons, a learned potential proposed more. The lowest form of that sort was taken, which needn't be the lowest in the cell. Where hops were searched, it then settled, step by step, into any lower minimum that it reaches with its charge kept, either over less than 0.2 eV or, if that minimum is no hop away, by a way no higher than its lowest hop. The film wasn't annealed about it. At −1 it's the ion N³⁻ at the chosen O's site, or within 2.5 Å of it. At 0 that N has one hole, and at +1 it's bonded to a neighbouring O, wherever the two then lie. A lone N with two holes, or one that is bonded to several O, wasn't searched. A single hole counts as trapped if two atoms have at least 0.45 of its spin in r²SCAN, by Hirshfeld's moments. r²SCAN tends to spread a hole, and to distort the film too little about it. It may find none where a hybrid would, and the hybrids' single points may bind one too weakly. That, or a missed form, would make the correlation energy U too low. A formation energy has the Fermi level at the same method's conduction edge, counts N from ½N₂ and O from ½O₂ at rest, and has Kumagai and Oba's correction for a charge's images. A level (q/q′) is the Fermi level at which those charges' lowest forms tie. Unless they say otherwise, levels are counted from the same method's conduction edge in the perfect cell, with its atoms at rest, so a positive one is in the band. The valence edge is that cell's highest filled level, and a level under it means that the holes would rather be in the band. Two charges' forms may lie at different places, and what is calculated from both then includes the energy of that move. The edges are from a 2×2×2 mesh through Γ. Electrons that spread over more than a quarter of the atoms are the band's, and give no value. Atoms' charges and spins, lengths and harmonic wavenumbers are r²SCAN's, the last with all but the defect's own atoms held. A free energy adds the ideal gases, those atoms' modes and an O₂'s spin states, less the chosen O's three modes for each O of the film that those atoms include or replace, and no other change in the film's vibrations or edges. To see whether the glass itself had relaxed, each of r²SCAN's forms was undone and relaxed, which can miss a gain. A form one hop away wasn't, and may include one. It's the end of a hop that was recorded, and others may end lower. In, Ga and Zn count as bonded to O, F or N within 2.65, 2.35 and 2.5 Å, and to Cl within 0.35 more. Two anions are bonded within 2.1 Å, or 2.3 with Cl. A metal's count of O leaves out an added O₂. Its bond to O is broken or made if it passes that length by 0.15 Å on both sides. Coordinates are in Å from the middle of the defect's anions, or from the O that has most of a lone hole, as are a form's distances to the chosen site and to other forms. The film's change leaves out any atom that is added or taken out, with its bonds.", "film's_making": "The film is modelled by 7 cubic, periodic and stoichiometric cells of 161 atoms, with no surface and no hydrogen of their own. A learned potential cooled each from a melt, at 10 K/ps from 1,900 to 700 K, at no pressure. 1 more of this film's cells was dropped for beginning to crystallise. r²SCAN relaxed the cells to zero pressure, though a cube keeps a shear stress of about 1 GPa, and aged them: it put a vacancy (neutral, and +2) or a proton at each O, or a hydride beside each metal atom, relaxed, undid that and relaxed again, and kept any form that was over 0.04 eV lower with no O–O or metal–metal bond. A wider search can still find lower ones. A sputtered or ALD film isn't made so, and its structure may differ.", "known_errors": "At 30 sites of ten such defects in three compositions, r²SCAN's search was repeated with up to twice the starts and other random shakes. Of their 55 forms, 51 kept their energy within 0.05 eV. The other four differed by 0.3 to 0.5 eV (20 to 35% of r²SCAN's mean gap), two each way, so a search can miss a lower form. In cells four times as large, relaxed again in r²SCAN at the lower cutoff and with no new search, 55 formation energies moved by 0.13 eV, and 39 levels by 0.12 (root mean squares; both about 9% of that gap). Those of charged added O, of two holes and of two trapped electrons moved by up to 0.5. At the same structures, 16 r²SCAN levels differed in VASP by 0.04 eV, and 47 formation energies by 0.08 (root mean squares; 3 and 6% of that gap). From each method's conduction edge, 27 two-electron levels of added O, and of N, F or Cl in an O's place, lay on average 0.60 eV higher in r²SCAN than in the RPA with G₀W₀'s edge, and 0.42 higher in HSE06 (20 and 14% of G₀W₀'s gap). DD-PBE0's and HISS's differed from the RPA's by 2 and 4% of it (root mean squares).", "lab_check": "No energy or level of this defect in an amorphous film was compared with a measurement, so those and their trends with composition are unchecked. In crystals, the enthalpies of making Zn₃N₂, GaN and InN from their metals' oxides and N₂, with O₂ given off, were compared with measured ones, at 298 K and with r²SCAN's harmonic modes. HSE06's were 8% too low (0.39 eV for each N; a root mean square), which misses our bar of 0.2 eV, DD-PBE0's 8%, r²SCAN's 6% and HISS's 3%. HSE06's changes between metals were off by 22% of the measured changes, within our bar of 50%. In crystalline ZnO, the (0/−1) level's depth under the conduction edge was compared with a measured optical threshold. HSE06's was 45% too shallow (0.95 eV), which misses our bar of 0.3 eV, r²SCAN's 72%, DD-PBE0's 30% and HISS's 27%, though a threshold can overstate a level's depth. There HSE06 puts most of the neutral form's hole on N, as is observed. The level's change between oxides is unchecked. HSE06's gap of amorphous InGaZnO₄ is 21% under measured ones, and DD-PBE0's and HISS's are 8 to 9% over.", "cell": {"atoms": "In28 Ga14 Zn28 O91", "side_Å": 12.74, "film's_density_g/cm³": 6.03}, "site": "cell 1, site 81 (InGaZn2), an O that was chosen at random, apart from its cell's others", "that_O_in_the_perfect_film": {"its_metals_(and_how_many_O_each_has)": "Ga at 1.94 Å (5 O), Zn at 1.98 Å (4 O), Zn at 1.99 Å (4 O), In at 2.22 Å (5 O)", "Bader_charge_e": -1.32, "electron's_potential_energy_over_the_mean_at_O_eV": -0.21, "atoms_within_3.5_Å_of_it_xyz": "O 0.00 0.00 0.00; Ga -1.85 0.31 0.46; Zn 0.90 1.46 -1.00; Zn 0.48 -1.44 -1.30; In 0.76 -0.48 2.03; O -1.31 -0.11 2.38; O -2.33 1.02 -1.23; O 1.38 1.62 1.97; O 1.29 -2.71 -0.04; O -1.18 -2.02 -2.04; O 2.73 -0.61 1.40; O -2.07 2.07 1.20; O 1.81 -0.61 -2.52; O -2.90 -1.25 0.50; O -0.24 1.93 -2.62; O 2.75 1.72 -0.57; Zn -1.53 0.34 -2.91; O 0.12 3.28 -0.45"}, "cell's_gap_eV": {"r²SCAN": 1.28, "HSE06": 2.4, "DD-PBE0": 3.24, "HISS": 3.3, "HSE06, relaxed": 2.45}, "calculated_static_permittivity_in_the_correction": 13.2, "charges": [{"charge": "+1", "starting_structures": "42", "it_is": "N bonded to an O", "bonds": ["O–N at 1.574 Å"], "its_anions": [{"atom": "O", "its_metals_(and_how_many_O_each_has)": "Zn at 1.93 Å (4 O), Ga at 2.04 Å (4 O)", "Bader_charge_e": -0.91}, {"atom": "N", "its_metals_(and_how_many_O_each_has)": "Ga at 1.89 Å (4 O), Zn at 1.92 Å (3 O), Zn at 1.94 Å (3 O)", "Bader_charge_e": -0.96}], "from_the_chosen_site_Å": 1.45, "film's_change": {"furthest_move": "O by 0.83 Å", "move_over_0.5_Å": "1 O, 1 In, 2 Zn and 1 Ga", "bonds_broken": "1 In–O, 1 Ga–O and 4 Zn–O", "bonds_made": "1 In–O, 1 Ga–O and 2 Zn–O"}, "atoms_within_3.5_Å_xyz": "O -0.68 0.10 -0.38; N 0.68 -0.10 0.38; Ga -0.71 -0.13 1.65; Zn 1.84 1.33 -0.16; Zn 1.49 -1.70 -0.37; Zn -0.35 0.32 -2.27; O 0.74 1.91 -1.87; O -1.03 1.67 2.08; O -1.81 -1.65 1.59; O 0.05 -2.77 -1.07; O 1.20 3.15 0.42; Zn -0.27 3.30 -0.88; Zn -2.88 1.53 -1.17; O -0.06 -0.40 3.45; O -2.26 0.18 -2.66", "its_own_atoms'_wavenumbers_cm⁻¹": [766, 635, 592, 461, 244, 226], "highest_filled_Kohn–Sham_level,_where_it's_over_the_valence_edge_and_lies_at_the_defect,_from_the_conduction_edge_eV": {"r²SCAN": -0.57, "HSE06": -1.59, "DD-PBE0": -2.43, "HISS": -2.51, "HSE06, relaxed": -1.49}, "formation_energy_eV": {"r²SCAN": 5.24, "HSE06": 5.42, "DD-PBE0": 5.81, "HISS": 6.09, "HSE06, relaxed": 5.44}, "of_which_the_images'_correction_in_r²SCAN_eV": 0.06, "to_add_for_a_free_energy_eV": {"against": "1 bar of N₂ and 0.2 bar of O₂", "100 °C": -0.08}}, {"charge": "0", "starting_structures": "8, of which 1 shared their charge with a band, or had no bond to hold it", "its_anions": [{"atom": "N", "its_metals_(and_how_many_O_each_has)": "Zn at 1.90 Å (3 O), Ga at 1.90 Å (4 O), Zn at 1.91 Å (3 O)", "Bader_charge_e": -1.18, "spin": 0.73}], "atoms_with_at_least_0.1_of_the_hole's_spin": [{"atom": "N", "its_metals_(and_how_many_O_each_has)": "Zn at 1.90 Å (3 O), Ga at 1.90 Å (4 O), Zn at 1.91 Å (3 O)", "Bader_charge_e": -1.18, "spin": 0.73, "is_the_defect's_own_atom": true}], "from_the_chosen_site_Å": 0.31, "film's_change": {"furthest_move": "Zn by 0.79 Å", "move_over_0.5_Å": "2 Zn, 2 In and 1 Ga", "bonds_broken": "2 In–O, 1 Ga–O and 4 Zn–O", "bonds_made": "2 In–O, 1 Ga–O and 2 Zn–O"}, "atoms_within_3.5_Å_xyz": "N 0.00 0.00 0.00; Zn 0.86 1.49 -0.78; Ga -1.75 0.13 0.71; Zn 0.57 -1.55 -0.95; O -2.52 0.53 -0.99; O -1.11 -0.22 2.74; O -1.97 1.90 1.42; O 1.40 1.57 2.29; In 0.98 -0.47 2.92; Zn -1.56 0.42 -2.68; O 1.89 -0.92 -2.35; O -0.93 -2.49 -1.69; O -0.33 1.98 -2.45; O 2.64 -0.64 1.67; O 1.39 -2.86 0.28; O 2.78 1.65 -0.38; O -2.75 -1.50 0.93; O 0.24 3.33 -0.25", "formation_energy_eV": {"r²SCAN": 4.8, "HSE06": 4.93, "DD-PBE0": 4.95, "HISS": 5.09, "HSE06, relaxed": 4.92}}, {"charge": "−1", "starting_structures": "25", "it_is": "a nitride ion", "its_anions": [{"atom": "N", "its_metals_(and_how_many_O_each_has)": "Ga at 1.89 Å (4 O), Zn at 1.92 Å (3 O), Zn at 1.92 Å (3 O), In at 2.13 Å (4 O)", "Bader_charge_e": -1.58}], "from_the_chosen_site_Å": 0.02, "film's_change": {"furthest_move": "O by 0.15 Å"}, "atoms_within_3.5_Å_xyz": "N 0.00 0.00 0.00; Ga -1.82 0.31 0.43; Zn 0.86 1.45 -0.92; Zn 0.45 -1.37 -1.27; In 0.73 -0.49 1.93; O -1.34 -0.08 2.46; O -2.38 1.05 -1.26; O 1.42 1.64 2.02; O 1.32 -2.72 -0.04; O -1.17 -2.08 -2.06; O -2.07 2.08 1.20; O 2.80 -0.61 1.45; O -2.92 -1.23 0.51; O 1.84 -0.73 -2.60; O -0.26 1.96 -2.63; Zn -1.52 0.38 -2.91; O 2.76 1.75 -0.56; O 0.11 3.33 -0.46", "its_own_atoms'_wavenumbers_cm⁻¹": [690, 585, 558], "highest_filled_Kohn–Sham_level,_where_it's_over_the_valence_edge_and_lies_at_the_defect,_from_the_conduction_edge_eV": {"r²SCAN": -0.6, "HSE06": -1.52, "DD-PBE0": -2.33, "HISS": -2.28, "HSE06, relaxed": -1.6}, "formation_energy_eV": {"r²SCAN": 4.26, "HSE06": 4.02, "DD-PBE0": 3.68, "HISS": 3.81, "HSE06, relaxed": 3.98}, "of_which_the_images'_correction_in_r²SCAN_eV": 0.12, "to_add_for_a_free_energy_eV": {"against": "1 bar of N₂ and 0.2 bar of O₂", "100 °C": -0.04}}], "between_the_charges'_forms_in_r²SCAN_Å": {"+1 and 0": 1.2, "+1 and −1": 1.4, "0 and −1": 0.3}, "levels_from_the_conduction_edge_eV": {"(+1/−1)": {"r²SCAN": -0.49, "HSE06": -0.7, "DD-PBE0": -1.07, "HISS": -1.14, "HSE06, relaxed": -0.73}, "(+1/0)": {"r²SCAN": -0.43, "HSE06": -0.49, "DD-PBE0": -0.86, "HISS": -1.0, "HSE06, relaxed": -0.52}, "(0/−1)": {"r²SCAN": -0.54, "HSE06": -0.91, "DD-PBE0": -1.27, "HISS": -1.29, "HSE06, relaxed": -0.94}}, "those_levels_over_the_valence_edge_eV": {"(+1/−1)": {"r²SCAN": 0.79, "HSE06": 1.7, "DD-PBE0": 2.17, "HISS": 2.15, "HSE06, relaxed": 1.72}, "(+1/0)": {"r²SCAN": 0.84, "HSE06": 1.91, "DD-PBE0": 2.37, "HISS": 2.3, "HSE06, relaxed": 1.93}, "(0/−1)": {"r²SCAN": 0.73, "HSE06": 1.49, "DD-PBE0": 1.97, "HISS": 2.01, "HSE06, relaxed": 1.51}}, "correlation_energy_U,_the_second_electron's_level_less_the_first's_eV": {"r²SCAN": -0.11, "HSE06": -0.42, "DD-PBE0": -0.41, "HISS": -0.29, "HSE06, relaxed": -0.42}, "stablest_of_these_charges_at_the_conduction_edge,_before_any_hop": {"r²SCAN": "−1", "HSE06": "−1", "DD-PBE0": "−1", "HISS": "−1", "HSE06, relaxed": "−1"}, "those_methods_agree_on_it": true, "formation_energy_of_this_site's_bare_vacancy,_before_any_settling_elsewhere,_by_charge_eV": {"+2": {"r²SCAN": 4.04, "HSE06": 4.35, "DD-PBE0": 5.12, "HISS": 5.54}, "0": {"r²SCAN": 4.33, "HSE06": 4.21, "DD-PBE0": 4.27, "HISS": 4.82, "HSE06, relaxed": 4.19}}, "energy_of_filling_it_from_½N₂,_with_electrons_at_the_conduction_edge_eV": {"from charge 0 to −1": {"r²SCAN": -0.07, "HSE06": -0.19, "DD-PBE0": -0.59, "HISS": -1.01, "HSE06, relaxed": -0.21}, "from charge +2 to −1": {"r²SCAN": 0.21, "HSE06": -0.33, "DD-PBE0": -1.44, "HISS": -1.73}}, "notes": ["At charge +1, the film doesn't go back once the defect is undone, but in r²SCAN stays 0.10 eV over where it began.", "At charge 0, the film doesn't go back once the defect is undone, but in r²SCAN stays 0.10 eV over where it began."], "note_on_the_runs": "A run of rough relaxations has up to four, with the time of all and the steps of the longest.", "run_times": ["rough r²SCAN relaxations of a search, in our DFT code, 42 runs (161 atoms): 80 to 1,706 s each on 4 vCPUs (AMD EPYC, Intel Xeon).", "relaxations with a learned potential, and not DFT, 2 runs (161 atoms): 6 s each on one shared H100.", "r²SCAN relaxation and single point, in our DFT code, 5 runs (161 atoms): 181 to 333 s each on 8 vCPUs (AMD EPYC, Intel Xeon).", "single points in HSE06, DD-PBE0, HISS, with the search for lower states, in our DFT code, 3 runs (161 atoms): 46 to 103 s each on one H100.", "HSE06 relaxation and single point, in our DFT code, 3 runs (161 atoms): 25 to 48 s each on one H100.", "r²SCAN force constants by finite differences, in our DFT code, 3 runs (161 atoms): 152 to 429 s each on 8 vCPUs (AMD EPYC).", "the molecule N₂ in each method, with its modes, in our DFT code (2 atoms): 119 s on 8 vCPUs (AMD EPYC).", "the molecule O₂ in each method, in our DFT code (2 atoms): 48 s on one H200.", "rough r²SCAN relaxations of a search, in our DFT code (161 atoms): 8 s on one H200.", "r²SCAN relaxation and single point, in our DFT code (161 atoms): 17 s on one H200.", "single points in HSE06, DD-PBE0, HISS, with the search for lower states, in our DFT code (161 atoms): 44 s on one H200.", "HSE06 relaxation and single point, in our DFT code (161 atoms): 26 s on one H200.", "single points in r²SCAN, HSE06, DD-PBE0, HISS, with the search for lower states, in our DFT code (161 atoms): 134 s on one H200.", "single points in HSE06, with the search for lower states, in our DFT code (161 atoms): 34 s on one H200."]}